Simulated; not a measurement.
{"property": "binding of a point defect to a dislocation", "host": "GaP", "host_structure": "zinc-blende", "dislocation": "Lomer edge dislocation", "burgers_vector": "1/2⟨110⟩, 3.86 Å long", "line": "⟨110⟩", "glide_plane": "{001}", "core": "P core", "form": "5/7 ring (rings as seen along the line)", "defect": "interstitial Be", "series": ["Interstitials at the Lomer edge dislocation (P core) in GaP, by defect", "Interstitial Be at the dislocations of GaP, by dislocation"], "definition": "The defect's energy in the perfect crystal less that at its best place found at the core, each over the same cell without it, so that a positive value means attraction. The defect is defined by the atoms added and removed, and may take any shape. The main value has the Fermi level at the middle of each method's own gap, and on each side the charge that HSE06 makes stable there, among those found. The cores' own bands keep their filling.", "cell": "A periodic cell of 560 atoms, 15.4 Å long along the line, has two straight dislocations of opposite sign. Each lies 19 Å from the nearest other, and the cell was strained to cancel its mean stress, except along the line. The two cores are chemically unlike, and can carry opposite charges, which shifts each one's electrostatic potential. One dislocation takes the defect.", "method": "Plane-wave PAW DFT in our DFT code, at 0 K, with no vibrations or spin–orbit coupling. Every run has a cutoff of 330 eV (the middle of its fade, and below the program's default for many elements) and Gaussian smearing of 0.01 eV. r²SCAN relaxed the structures, at its own lattice. The values in HSE06 and a dielectric-dependent r²SCAN hybrid (10.7% exact exchange, which is 1/ε∞ in r²SCAN) are single points on those. Each supercell's energy follows our DFT code's search for lower electronic states, magnetic ones included. The reference is a perfect supercell of 576 atoms with the same length along the line. Forces are under 0.02 eV/Å, at the k-point (¼, ¼, ¼). Charged cells have Kumagai and Oba's correction, with r²SCAN's static permittivity (a mean of 11.4), and the two cells are aligned by the potential at the atoms farthest from the cores. A charge counts only where our own test finds its carriers bound to the defect, and not spread through the cell or along a core. A carrier that only a hybrid's own relaxation would trap is missed.", "search": "At the core the learned potential PET-MAD made 96 relaxations, from unlike hollows and other places and from random leaps. At each charge of the main search another learned potential relaxed 76 starts. In 232 more in all, the interstitial had changed places with a near atom. DFT relaxed 35 structures: the lowest of those, and at other charges its own lowest and some with a bond opened, and some for their likeness to the crystal's best. The perfect crystal was searched likewise, with 10 in DFT.", "known_errors": "This kind of calculation missed its small check against measurements. In Si, r²SCAN binds neutral O 44% and neutral B 90% more strongly than measured, and neutral Au 53% more weakly, though measurements average over sites. A weaker check of sites, mostly against images of nitride alloys, passed with 9 of 10: in eight cases in GaN, AlN and diamond (four from one experiment) r²SCAN puts the solute on the observed side of the core, as its size alone would, and in GaN it picks the dislocation that gathers more Al, but not the one that gathers more Mg. Binding energies in other hosts, and the charge levels, are unchecked. In 15 repeats, a cell with 1.8 times the atoms changed r²SCAN's binding by 0.025 eV (3%) on average, and by up to 0.08 eV (20%) for a charged dopant in GaAs. In 5, a longer line changed it by 0.016 eV (1%) on average. In 29 random cases, two searches from different seeds, one twice as wide and neither with exchanges of atoms, gave main values within 0.05 eV in 25. For a vacancy and an interstitial in SiC they differed by 0.6 and 0.7 eV (19 and 66%). In 6 cases the energy at some charge differed by over 0.1 eV, so the other charges and the levels are less sure. On 67 bindings in 14 semiconductors, r²SCAN in VASP differed by 0.024 eV (2%) on average, and at most by 0.18 eV (43%), for Cu in InP. That leaves out five in which VASP ended in another spin state, and those in which it gave no value. In 58 tests of r²SCAN, PBEsol and RPBE on small cells, these settings gave forces within 0.5% of those at 600 eV with the default cores.", "doubts": ["Some of these results are doubtful; see the notes after them."], "charge": {"at_the_core": 0, "in_the_perfect_crystal": 2}, "binding_energy_eV": {"r²SCAN": 1.32, "HSE06": 1.07, "dielectric-dependent r²SCAN hybrid": 1.29}, "by_charge": {"+2": {"r²SCAN at the core": "3 P + 3 Ga at 2.10–2.61 Å, 0.0 μB", "r²SCAN in the perfect crystal": "4 P + 6 Ga at 2.30–2.84 Å, 0.0 μB"}, "+1": {"r²SCAN at the core": "3 P + 3 Ga at 2.13–2.50 Å, 1.0 μB", "r²SCAN in the perfect crystal": "4 P + 6 Ga at 2.30–2.83 Å, 1.0 μB"}, "0": {"r²SCAN in the perfect crystal": "4 P + 1 Ga at 2.11–2.37 Å, 0.0 μB", "binding_eV": {"r²SCAN": 1.55, "HSE06": 1.5}}, "−2": {"r²SCAN at the core": "4 P at 2.09–2.21 Å, 0.0 μB", "r²SCAN in the perfect crystal": "leaves electrons in a band"}, "−3": {"r²SCAN at the core": "4 P at 2.10–2.22 Å, 1.0 μB, but not stable while the clean core is neutral, so the core itself may hold these carriers", "r²SCAN in the perfect crystal": "not calculated"}}, "charge_levels": {"about": "Transitions between the charges that count, in eV above the perfect crystal's valence edge, so with no shallow, hydrogen-like ones. HSE06 has only the charges that r²SCAN makes stable, or nearly so, in or near its gap, at the core or in the crystal. The core's are given only within the window in which the clean core stays neutral, as judged by the clean array's bands and by opening a bond to trap two carriers.", "r²SCAN": {"crystal's_gap": 1.85, "in_the_perfect_crystal": {"+2/0": 1.04}, "window": [0.34, 1.14], "at_the_core": {"+2/0": 0.37, "0/−2": 0.87}, "binding_eV_with_the_Fermi_level_at_the_window's_ends": [2.08]}, "HSE06": {"crystal's_gap": 2.23, "in_the_perfect_crystal": {"+2/0": 1.33}, "window": [0.37, 1.59], "at_the_core": {"0/−2": 1.13}, "binding_eV_with_the_Fermi_level_at_the_window's_ends": [2.42]}}, "by_place": {"about": "r²SCAN's binding at each unlike place that it relaxed, with the charge +2 there and in the perfect crystal. It leaves out 2 where the defect didn't hold that charge or the other dislocation changed, which may be lower. ", "columns": ["x from the core's middle (Å)", "y", "the clean site's volume (% over the crystal's)", "nearest atoms", "binding (eV)"], "rows": [[8.9, -0.5, 1.4, "3 P + 3 Ga at 2.10–2.61 Å"], [-1.9, 5.0, -7.4, "4 P + 3 Ga at 2.21–2.74 Å"], [6.6, -3.3, 2.4, "3 P + 3 Ga at 2.13–2.60 Å"], [0.0, -6.8, 7.8, "3 P + 2 Ga at 2.16–2.67 Å"]]}, "structures_in_r²SCAN": {"about": "Of the main states. Atoms are given in Å from the guest, with z along the line, and at the core y normal to {001}. The crystal's nearest neighbours are 2.36 Å apart. An interstitial's clean site is the six nearest atoms of the clean cell. A Löwdin charge depends on its basis, and suits only a comparison of the two places.", "clean_core": {"period_ang": 3.86, "in_7.71_ang_of_line": {"rings_of_3_4_5_or_7_atoms": {"5": 4, "7": 4}, "atoms_without_their_four_usual_neighbours": {"P bonded to 3 Ga and 1 P": 4}}, "shortest_and_longest_bonds_ang": {"Ga–P": [2.26, 2.55], "P–P": [2.24, 2.24]}, "least_and_greatest_bond_angle_deg": [94, 128]}, "at_the_core": {"side": "level with its middle", "clean_site's_Voronoi_volume_percent_over_the_crystal's": 1.6, "nearest_atoms": "2 P at 1.98–1.99 Å", "host_atoms_that_moved_over_0.3_bonds": 1, "Lowdin_charge_e": 1.39, "moment_added_to_the_cell_muB": 0.0, "atoms": ["Be 0.00 0.00 0.00", "P -1.82 0.76 0.00", "P 1.93 0.51 0.00", "Ga -2.09 -1.57 0.00", "Ga -1.69 1.83 2.07", "Ga -1.70 1.83 -2.07", "Ga 2.06 1.73 -2.00", "Ga 2.06 1.73 2.00", "P -1.08 -2.55 1.94", "P -1.08 -2.55 -1.95", "Ga 3.46 -1.19 0.00", "P 0.25 3.16 -1.99", "P 0.25 3.16 1.99", "Ga -0.60 -1.14 3.83", "Ga -0.60 -1.14 -3.83", "P 1.52 0.27 3.83", "P 1.52 0.27 -3.83"]}, "in_the_perfect_crystal": {"nearest_atoms": "4 P + 6 Ga at 2.30–2.84 Å", "host_atoms_that_moved_over_0.3_bonds": 0, "Lowdin_charge_e": 1.51, "moment_added_to_the_cell_muB": 0.0, "charge_correction_eV": 0.27, "atoms": ["Be 0.00 0.00 0.00", "P 2.17 0.77 0.00", "P -0.01 -2.30 0.00", "P -1.09 0.77 -1.88", "P -1.09 0.77 1.88", "Ga 2.30 -1.63 0.00", "Ga 1.15 1.64 2.00", "Ga 1.15 1.64 -2.00", "Ga -1.16 -1.63 2.00", "Ga -1.16 -1.63 -2.00", "Ga -2.32 1.64 0.00"]}}, "notes_on_the_results": {"doubts": ["So whatever happens over about 5 Å from a core may owe more to the cell than to a lone dislocation."]}, "run_times": ["r²SCAN relaxation of the host alone in the dipole's cell, with a search for lower electronic states, in our DFT code (560 atoms): 37 s on one H200.", "a search of a defect's sites and shapes, with the learned potential PET-MAD, 2 runs (560 to 576 atoms): 325 to 389 s each on 16 vCPUs (AMD EPYC, Intel Xeon).", "r²SCAN relaxation of the defect in the dipole's cell, with a search for lower electronic states, in our DFT code, 35 runs (561 atoms): 42 to 187 s each on one H100.", "relaxations with a learned potential, and not DFT, 15 runs (561 to 577 atoms): 8 to 17 s each on one shared H100.", "r²SCAN relaxation of the host after the guest has left, in the dipole's cell, with a search for lower electronic states, in our DFT code, 6 runs (560 atoms): 44 to 58 s each on one H100.", "HSE06 single point of the defect in the dipole's cell, with a search for lower electronic states, in our DFT code, 5 runs (561 atoms): 83 to 96 s each on one H100.", "HSE06 single point of the host alone in the dipole's cell, with a search for lower electronic states, in our DFT code (560 atoms): 84 s on one H200.", "r²SCAN relaxation of carriers that the clean core traps, in the dipole's cell, with a search for lower electronic states, in our DFT code, 2 runs (560 atoms): 68 to 69 s each on one H200.", "dielectric-dependent r²SCAN hybrid single point of the defect in the dipole's cell, with a search for lower electronic states, in our DFT code (561 atoms): 113 s on one H100.", "dielectric-dependent r²SCAN hybrid single point of the host alone in the dipole's cell, with a search for lower electronic states, in our DFT code (560 atoms): 104 s on one H200.", "r²SCAN relaxation of the host alone in the perfect supercell, with a search for lower electronic states, in our DFT code (576 atoms): 35 s on one H200.", "r²SCAN relaxation of the defect in the perfect supercell, with a search for lower electronic states, in our DFT code, 10 runs (577 atoms): 41 to 105 s each on one H100.", "HSE06 single point of the defect in the perfect supercell, with a search for lower electronic states, in our DFT code, 3 runs (577 atoms): 87 to 101 s each on one H100.", "HSE06 single point of the host alone in the perfect supercell, with a search for lower electronic states, in our DFT code (576 atoms): 79 s on one H200.", "dielectric-dependent r²SCAN hybrid single point of the defect in the perfect supercell, with a search for lower electronic states, in our DFT code (577 atoms): 122 s on one H100.", "dielectric-dependent r²SCAN hybrid single point of the host alone in the perfect supercell, with a search for lower electronic states, in our DFT code (576 atoms): 112 s on one H200."]}